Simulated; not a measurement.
{"formula": "Co2NbIn", "space_group": "Fm-3m", "property": "magnetic ground state among collinear orders", "method": {"name": "r²SCAN", "program": "dft", "known_error": "On metals of V to Ni other than oxides and halides in our tests, it told rightly whether a magnet has a net moment or is an antiferromagnet in 82 of 96, made strong magnets' net moments 14% too large on average, and gave moments to 13 of 22 that have no magnetic order. Its competing phases and elements may have used one too. Put on one zero, their energies agreed within 0.13 meV per atom in nine of ten, but about one magnetic run in fifty ended in another state."}, "notes": ["The moments are spins alone, and a site's is that within a sphere whose radius is about 0.4 of its atom's shortest bond.", "The polarisation is averaged over about 0.1 eV.", "In our tests r²SCAN made most magnetic metals' net moments too large, a few by over half. A weak moment can be several times too large, and even a large one may not be real."], "caution": "Some of these results are doubtful; see the notes after them.", "structure": {"cell": {"a": 6.14}, "sites": [["Co", "8c", 0.25, 0.25, 0.25], ["Nb", "4a", 0, 0, 0], ["In", "4b", 0.5, 0.5, 0.5]], "relaxed_in": "r²SCAN", "starting_structure": "a calculated one from the Open Quantum Materials Database"}, "values": {"magnetic_order": "ferromagnetic", "kind_of_order_is_decided_in_this_method": true, "net_moment_μB_per_formula_unit": 2.0, "magnetisation_T": 0.4, "site_moments_μB": {"Co": 1.23, "Nb": -0.15}, "spin_polarisation_at_fermi_level_percent": 95, "whole_band_gap_of_the_insulating_spin_eV": 0.81, "list_of_orders": [{"order": "parallel spins", "energy_meV_per_magnetic_atom": 0}, {"order": "spins opposed in 1/6 of the Co–Co pairs at 3.07 Å", "energy_meV_per_magnetic_atom": 33}, {"order": "spins opposed in 1/3 of the Co–Co pairs at 3.07 Å (1.5 μB on Co)", "energy_meV_per_magnetic_atom": 92}, {"order": "spins opposed in half of the Co–Co pairs at 3.07 Å", "energy_meV_per_magnetic_atom": 93}, {"order": "spins opposed in all of the Co–Co pairs at 3.07 Å", "energy_meV_per_magnetic_atom": 285}]}, "ground_state": {"method": "r²SCAN", "program": "dft", "energy_above_hull_meV_per_atom": 0}, "notes_on_the_results": {"notes": ["By their coarse meshes of k-points, the list's energies can be several meV off.", "This is the lowest state found from eight collinear starts. The list's distances and energies, per Co, are from rougher runs with fewer k-points, on the structure relaxed from parallel spins. With the two compared states relaxed and with the full k-points, the best other state lies 29 meV per Co higher. The best other state turns over less often than the simplest orders do, as with two layers up and two down, or unevenly, as with one spin in four. Against parallel spins, the lowest of the simplest lies at +87 meV per Co with the full k-points. The list leaves out further states, from +116 up.", "It is a half-metal, with its gap in the minority spin. The polarisation's average reaches an edge of that gap, so the polarisation isn't a half-metal's 100% in the other spin, and the crystal may only be near one."]}}